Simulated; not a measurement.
{"material": "amorphous SiO₂/largely crystalline HfO₂ with an oxide layer of 50% Eu and 50% Lu, at 10.9×10¹⁴ cations/cm²", "family": "thinner and thicker dipole layers between amorphous silica and largely crystalline hafnia", "design": {"dopant": "Eu", "codopant": "Lu", "share": 50, "cations": 12}, "added_cations_1e14_per_cm2": {"Eu": 5.44, "Lu": 5.44}, "method": "Learned potentials made this structure. NEP89 quenched the two films, and PET-MAD relaxed them, and then, with every mass set to 25 u, melted the middle of the stack at 5000 K, held it at 3200 K for 4.5 ps, cooled it to 1400 K in 9 ps and then to 100 K, and relaxed it. r²SCAN in VASP at 420 eV (PAW, Γ point, dipole correction) then relaxed it for up to 12 steps, towards 0.12 eV/Å. Atoms tagged 0 stayed where the potentials put them, and those tagged 2 moved as one body. A threshold shift is the vacuum step of a blank, which is the same stack with a layer of HfO₂, less this stack's. The learned potential is poor for open 4f shells, so it melted Y in place of Eu, and only the DFT relaxation tells the two apart. There Eu is trivalent, with its 4f electrons held in the core, so their levels are left out of the gap. Our DFT code has no PAW file of Eu, Gd or Yb with 4f in the core, so VASP calculated these cells. The undoped ones are our DFT code's. The blank's layer has as many cations as this one. What HSE06 adds to the blank is taken from a blank with eight. No cell was tested for whether bonds still join the silica to the hafnia.", "check_against_measurements": "At this dose the method failed its check. With La, Al and Y, mean shifts from the blank were 0.37 V off, where predicting no shift gives 0.29, though the three came out in the measured order. From the stack with no layer, which wasn't the check's zero, they were 0.20 V off. The measured values were interpolated or scaled from other doses, and the other elements and quantities are unchecked at this one. No measured shift was compared for Eu. No measured shift was compared for Lu.", "limits": "There is no silicon channel, gate metal or fixed charge, and the layer was put at the interface by hand. The potentials have no explicit long-range electrostatics. PET-MAD's energies favour large dipoles more than r²SCAN's do, so it probably exaggerates differences between layers. The slab's free faces can set its gap. The melt's height is fixed by an assumed volume for each oxide, which the added thickness mostly repeats.", "note": "This is one small glass. Its step scatters from glass to glass by 0.6 to 1.2 V, depending on the layer, so only the mean of many is a prediction. A state's shares are of its weight inside VASP's PAW spheres, and another division would give other shares.", "zero_of_the_shifts": "The blank only adds HfO₂ to HfO₂, which should shift nothing, yet its vacuum step lies 0.41 ± 0.05 V from that of the stack with no layer, for an unknown cause. So the zero of these shifts is unsure by about that much, and those from the blank were mostly more negative than the measured ones.", "threshold_shift_of_all_cells_V": {"mean": -0.545, "standard_error": 0.083, "cells": 128, "mean_from_the_stack_with_no_layer": -0.135}, "r2SCAN": {"vacuum_step_hafnia_less_silica_eV": -1.565, "slab_gap_eV": 3.638, "highest_filled_state_shares": {"Si": 0.0, "O": 0.88, "Hf": 0.0, "Lu": 0.1, "Eu": 0.02}, "lowest_empty_state_shares": {"Si": 0.0, "O": 0.17, "Hf": 0.65, "Lu": 0.02, "Eu": 0.16}, "threshold_shift_V": 0.061, "largest_force_left_eV_per_angstrom": 0.227, "dopants": {"Eu": {"effective_coordination_number": 5.81, "oxygen_bond_angstrom": 2.343, "share_of_its_oxygens_on_Si": 0.48, "share_of_its_oxygens_on_Hf": 0.52}, "Lu": {"effective_coordination_number": 5.07, "oxygen_bond_angstrom": 2.161, "share_of_its_oxygens_on_Si": 0.56, "share_of_its_oxygens_on_Hf": 0.32}}, "Si_O_Si_bridges": 36, "oxygens_on_one_Si": 24, "O_O_bonds": 0}, "structure_from_the_learned_potentials": {"cell_angstrom": [10.5, 10.5, 31.0], "elements": "Si O Si O O O O O O Si O O Si O O O Si O O O Si O O O Si O O O O O Si O Si Si Si Si Si Si O O O O O Si Si O O O Si O O Si O Si Si O O Si O Si O O O O Si O O O O O Si O O Hf O O O O O O O O Hf Hf O Hf O O Hf O O O O O O O O O Hf Hf Hf Hf Hf Hf Hf O Hf O O O O O Hf Hf Hf Hf O O O Hf O O O Hf O O O Hf O O O O O Hf Hf O O O O Hf O Hf O O Lu Eu O Lu O Lu Eu O O O Lu O Eu Eu O O O O Lu O O O O Lu O Eu O O Eu O", "tags": "001010011000010001111111000001010000111000110110110101100110010001101110211221221112112121212112221212111221111211212211222211222212122112121221111111111111111111111111111111", "positions_angstrom": [[4.132, 8.754, 6.15], [2.688, 8.373, 5.448], [1.07, 8.286, 16.35], [7.721, 10.191, 6.512], [4.366, 10.462, 15.029], [3.812, 10.216, 6.758], [1.936, 1.716, 6.269], [4.212, 3.141, 10.475], [4.152, 6.015, 12.192], [5.612, 3.394, 6.862], [0.353, 2.418, 8.358], [10.269, 0.332, 6.865], [8.254, 7.881, 8.686], [9.492, 2.754, 10.555], [8.756, 3.938, 8.121], [3.432, 5.638, 8.568], [9.342, 2.672, 8.952], [2.074, 1.865, 11.043], [5.313, 8.295, 12.323], [6.766, 2.74, 10.968], [3.974, 7.547, 11.723], [6.389, 5.154, 10.261], [8.956, 3.881, 13.02], [0.731, 4.397, 11.743], [0.407, 1.832, 6.82], [3.043, 1.366, 8.538], [9.001, 9.326, 8.668], [4.945, 4.82, 6.439], [0.233, 7.231, 5.77], [10.443, 6.829, 12.35], [9.237, 6.753, 6.208], [3.536, 7.7, 10.156], [8.638, 3.799, 6.494], [2.546, 6.866, 9.193], [3.883, 5.871, 7.014], [1.753, 7.31, 6.296], [0.177, 5.809, 11.104], [7.073, 7.392, 16.491], [4.176, 0.39, 10.767], [9.83, 2.774, 5.993], [2.514, 5.866, 6.118], [5.71, 3.415, 8.466], [0.208, 2.026, 12.785], [1.201, 0.937, 12.071], [7.04, 8.724, 6.292], [2.213, 9.426, 16.483], [10.213, 5.384, 15.758], [8.46, 1.379, 8.474], [5.798, 3.602, 10.058], [5.135, 1.744, 13.11], [4.424, 7.41, 7.038], [7.666, 5.981, 10.858], [5.634, 8.903, 5.488], [7.341, 2.357, 16.671], [10.047, 3.268, 11.99], [9.16, 6.843, 7.831], [8.917, 5.226, 5.781], [3.444, 1.637, 10.126], [7.785, 7.434, 10.144], [3.354, 1.25, 6.97], [6.888, 8.104, 7.814], [1.274, 6.363, 10.084], [7.098, 3.296, 6.197], [4.581, 2.198, 6.458], [8.854, 0.055, 7.624], [10.248, 1.425, 18.044], [8.658, 3.266, 16.9], [1.863, 7.658, 7.915], [7.519, 6.139, 12.459], [0.416, 10.168, 11.54], [10.187, 2.956, 17.394], [8.114, 7.74, 5.546], [9.063, 1.479, 25.497], [6.892, 1.598, 19.918], [8.198, 6.833, 19.796], [6.254, 1.477, 25.548], [9.064, 4.982, 25.495], [5.162, 8.555, 21.562], [1.324, 3.228, 23.736], [3.82, 8.478, 25.498], [5.266, 0.746, 20.527], [10.434, 8.655, 17.505], [1.452, 1.192, 20.13], [10.358, 10.226, 25.124], [7.219, 1.893, 15.13], [4.079, 2.97, 18.205], [3.814, 1.484, 25.493], [3.737, 1.31, 17.174], [7.692, 1.479, 24.024], [3.071, 2.863, 14.849], [3.856, 6.727, 23.539], [2.324, 5.345, 14.254], [9.07, 8.48, 25.498], [5.592, 3.216, 19.538], [2.871, 8.372, 12.581], [3.812, 4.982, 25.499], [6.253, 4.977, 25.549], [3.849, 3.235, 23.538], [3.945, 6.762, 21.429], [5.108, 6.728, 25.124], [9.074, 10.109, 18.106], [2.443, 4.98, 24.022], [9.223, 3.3, 21.493], [9.404, 6.588, 21.403], [3.925, 10.189, 21.433], [6.574, 3.229, 23.735], [10.361, 6.728, 25.12], [2.429, 2.763, 19.454], [10.463, 8.403, 21.678], [8.192, 3.226, 19.781], [5.547, 4.334, 13.84], [9.1, 3.227, 23.541], [1.392, 8.381, 20.204], [1.704, 4.846, 15.966], [7.691, 4.979, 24.024], [6.559, 8.199, 20.174], [9.103, 10.227, 23.54], [1.005, 4.979, 25.546], [0.254, 6.764, 19.677], [9.241, 10.103, 21.462], [1.004, 1.478, 25.552], [6.261, 8.48, 25.55], [6.578, 10.228, 23.732], [5.104, 3.229, 25.122], [0.095, 4.266, 18.293], [2.789, 5.174, 21.763], [6.579, 6.73, 23.738], [5.111, 10.227, 25.122], [1.328, 10.229, 23.736], [3.854, 10.225, 23.541], [7.928, 8.512, 21.863], [9.104, 6.73, 23.538], [7.472, 1.124, 17.802], [2.447, 8.48, 24.024], [2.44, 1.479, 24.025], [2.508, 1.165, 21.816], [0.004, 4.789, 21.268], [1.33, 6.73, 23.73], [5.538, 8.907, 18.711], [10.354, 3.227, 25.124], [10.351, 1.569, 21.271], [7.696, 8.479, 24.025], [1.011, 8.477, 25.547], [2.616, 8.449, 21.876], [9.265, 5.889, 13.969], [2.07, 1.084, 15.519], [2.104, 0.377, 13.348], [6.913, 2.917, 13.032], [5.551, 7.697, 15.988], [4.972, 1.984, 15.187], [1.749, 4.99, 19.787], [0.366, 8.361, 14.899], [0.788, 2.869, 16.191], [3.071, 4.525, 17.56], [0.903, 8.656, 12.889], [5.598, 6.328, 20.339], [4.378, 9.401, 16.968], [5.816, 6.555, 13.775], [5.896, 3.08, 16.957], [7.942, 10.09, 19.796], [9.199, 5.421, 10.542], [2.626, 10.041, 19.758], [4.298, 10.284, 12.788], [7.751, 6.91, 15.056], [0.002, 9.993, 19.736], [1.53, 6.802, 16.848], [7.33, 6.112, 17.506], [6.927, 4.991, 19.431], [7.974, 5.004, 21.838], [9.677, 6.376, 17.736], [2.831, 6.994, 19.759], [7.843, 1.429, 21.772], [3.477, 4.023, 12.95], [7.908, 8.669, 17.146]]}, "structure_after_r2SCAN": {"cell_angstrom": [10.5, 10.5, 31.0], "elements": "Si O Si O O O O O O Si O O Si O O O Si O O O Si O O O Si O O O O O Si O Si Si Si Si Si Si O O O O O Si Si O O O Si O O Si O Si Si O O Si O Si O O O O Si O O O O O Si O O Hf O O O O O O O O Hf Hf O Hf O O Hf O O O O O O O O O Hf Hf Hf Hf Hf Hf Hf O Hf O O O O O Hf Hf Hf Hf O O O Hf O O O Hf O O O Hf O O O O O Hf Hf O O O O Hf O Hf O O Lu Eu O Lu O Lu Eu O O O Lu O Eu Eu O O O O Lu O O O O Lu O Eu O O Eu O", "tags": "001010011000010001111111000001010000111000110110110101100110010001101110211221221112112121212112221212111221111211212211222211222212122112121221111111111111111111111111111111", "positions_angstrom": [[4.132, 8.754, 6.15], [2.688, 8.373, 5.448], [0.919, 8.087, 16.204], [7.721, 10.191, 6.512], [4.258, 10.354, 14.901], [3.812, 10.216, 6.758], [1.936, 1.716, 6.269], [4.213, 3.095, 10.45], [4.09, 5.932, 12.06], [5.612, 3.394, 6.862], [0.353, 2.418, 8.358], [10.269, 0.332, 6.865], [8.254, 7.881, 8.686], [9.481, 2.722, 10.554], [8.756, 3.938, 8.121], [3.432, 5.638, 8.568], [9.342, 2.672, 8.952], [2.071, 1.864, 11.043], [5.237, 8.237, 12.293], [6.759, 2.677, 10.938], [3.917, 7.482, 11.678], [6.394, 5.114, 10.286], [8.863, 3.834, 12.996], [0.673, 4.376, 11.766], [0.407, 1.832, 6.82], [3.043, 1.366, 8.538], [9.001, 9.326, 8.668], [4.945, 4.82, 6.439], [0.233, 7.231, 5.77], [10.398, 6.827, 12.279], [9.237, 6.753, 6.208], [3.519, 7.74, 10.118], [8.638, 3.799, 6.494], [2.546, 6.866, 9.193], [3.883, 5.871, 7.014], [1.753, 7.31, 6.296], [0.155, 5.78, 11.07], [6.884, 7.147, 16.494], [4.12, 0.325, 10.731], [9.83, 2.774, 5.993], [2.514, 5.866, 6.118], [5.71, 3.415, 8.466], [0.205, 2.013, 12.782], [1.143, 0.911, 11.998], [7.04, 8.724, 6.292], [2.034, 9.253, 16.329], [10.18, 5.175, 15.586], [8.46, 1.379, 8.474], [5.799, 3.572, 10.051], [4.986, 1.69, 13.025], [4.424, 7.41, 7.038], [7.658, 5.972, 10.854], [5.634, 8.903, 5.488], [7.196, 2.146, 16.541], [9.988, 3.24, 11.998], [9.16, 6.843, 7.831], [8.917, 5.226, 5.781], [3.436, 1.606, 10.114], [7.782, 7.425, 10.141], [3.354, 1.25, 6.97], [6.888, 8.104, 7.814], [1.285, 6.304, 10.071], [7.098, 3.296, 6.197], [4.581, 2.198, 6.458], [8.854, 0.055, 7.624], [10.102, 1.199, 17.824], [8.505, 3.068, 16.724], [1.863, 7.658, 7.915], [7.52, 6.163, 12.454], [0.315, 10.17, 11.459], [10.024, 2.763, 17.243], [8.114, 7.74, 5.546], [8.832, 1.266, 25.3], [6.703, 1.369, 19.774], [7.996, 6.614, 19.692], [6.023, 1.264, 25.35], [8.833, 4.768, 25.298], [4.945, 8.351, 21.424], [1.093, 3.015, 23.538], [3.588, 8.265, 25.301], [5.066, 0.554, 20.396], [10.278, 8.458, 17.35], [1.267, 0.967, 19.95], [10.127, 10.013, 24.927], [7.059, 1.706, 14.989], [3.921, 2.769, 18.104], [3.583, 1.271, 25.296], [3.582, 1.134, 17.06], [7.46, 1.266, 23.827], [2.931, 2.791, 14.807], [3.624, 6.514, 23.341], [2.373, 5.294, 14.172], [8.839, 8.267, 25.301], [5.4, 3.011, 19.447], [2.792, 8.282, 12.531], [3.58, 4.769, 25.302], [6.022, 4.764, 25.351], [3.618, 3.022, 23.341], [3.736, 6.582, 21.262], [4.877, 6.515, 24.927], [8.916, 9.9, 17.975], [2.212, 4.766, 23.825], [9.03, 3.077, 21.311], [9.23, 6.368, 21.236], [3.722, 9.969, 21.246], [6.343, 3.016, 23.538], [10.13, 6.515, 24.922], [2.252, 2.515, 19.277], [10.251, 8.196, 21.49], [7.995, 2.98, 19.612], [5.499, 4.202, 13.741], [8.869, 3.014, 23.344], [1.192, 8.173, 20.013], [1.68, 4.682, 15.806], [7.46, 4.766, 23.827], [6.378, 7.976, 20.07], [8.872, 10.014, 23.343], [0.773, 4.766, 25.348], [0.057, 6.564, 19.518], [9.058, 9.895, 21.295], [0.773, 1.264, 25.354], [6.029, 8.267, 25.352], [6.346, 10.014, 23.535], [4.872, 3.016, 24.925], [-0.142, 4.035, 18.203], [2.594, 4.982, 21.602], [6.348, 6.517, 23.54], [4.88, 10.014, 24.925], [1.096, 10.016, 23.539], [3.623, 10.012, 23.344], [7.713, 8.332, 21.704], [8.873, 6.517, 23.341], [7.34, 0.894, 17.64], [2.215, 8.267, 23.827], [2.209, 1.266, 23.828], [2.29, 0.929, 21.632], [-0.213, 4.582, 21.125], [1.099, 6.517, 23.533], [5.379, 8.744, 18.641], [10.123, 3.014, 24.927], [10.146, 1.36, 21.069], [7.465, 8.266, 23.828], [0.78, 8.264, 25.35], [2.389, 8.249, 21.698], [9.23, 5.879, 13.902], [1.864, 0.937, 15.444], [2.027, 0.264, 13.246], [6.829, 2.781, 12.996], [5.42, 7.51, 15.896], [4.809, 1.863, 15.086], [1.587, 4.779, 19.596], [0.206, 8.15, 14.745], [0.653, 2.753, 16.076], [2.955, 4.34, 17.46], [0.841, 8.643, 12.791], [5.398, 6.134, 20.236], [4.212, 9.248, 16.866], [5.703, 6.433, 13.752], [5.751, 2.846, 16.862], [7.779, 9.916, 19.658], [9.176, 5.385, 10.512], [2.444, 9.827, 19.572], [4.219, 10.188, 12.721], [7.711, 6.654, 15.145], [-0.176, 9.792, 19.571], [1.437, 6.625, 16.704], [7.012, 5.856, 17.499], [6.728, 4.767, 19.415], [7.754, 4.769, 21.642], [9.45, 6.147, 17.533], [2.658, 6.83, 19.587], [7.635, 1.233, 21.611], [3.397, 3.876, 12.792], [7.748, 8.387, 17.168]]}, "run_times": ["melt and quench of 2 cells with the learned potential PET-MAD, 64 runs (174 atoms): 2,977 to 5,186 s each on 4 vCPUs (AMD EPYC, Intel Xeon).", "r²SCAN relaxation in VASP, 128 runs (174 atoms): 2,202 to 7,858 s each on 16 vCPUs (AMD EPYC, Intel Xeon).", "HSE06 single point in VASP, 4 runs (174 atoms): 1,638 to 2,605 s each on 16 vCPUs (AMD EPYC, Intel Xeon)."]}